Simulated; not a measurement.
{"formula": "CsV2P5O16", "space_group": "Pc", "property": "orbital make-up of the electronic states", "method": {"name": "r²SCAN+U (U = 1 eV on V), with Löwdin's projections of the states", "program": "our DFT code", "known_error": "In our tests on eleven compounds of Cr to Ni, VASP's U, which acts on other orbitals than our DFT code's, gave the d states 1 to 9 points more of the valence edge, in one made the lowest empty state another band's, and moved the d states' centre up by up to 0.4 eV and the anion's p down by up to 0.6 in the five where those were compared, while another choice of orbitals often changes a share by 10 to 60% of itself."}, "notes": ["Our DFT code projects the states on free atoms' orbitals, made orthogonal by Löwdin's method, and our own script averages over energy, so counts and shares are approximate.", "A shell's centre is the mean energy of the middle 80% of its filled states, over all its element's atoms, and its marks are the means around their 10% and 90% points. Its count includes its share of the bonds, so a formally empty shell has one too.", "Energies are from the valence-band top, and states are counted down to −12 eV, or −17 for Cs 5p. A shell may have gaps between its marks, so its centre is a mean and needn't be a level. Weight in a distant band can pull a mark far out, and the centre too.", "The U lowers the filled states of the shell that it acts on and raises the empty ones, so these figures depend on its size.", "The shares of the highest filled and the lowest empty state are means over any states that are degenerate with them. Those within 0.3 eV can differ, since a flatter band nearby can outweigh that state.", "The rest of the states lies in shells that aren't named, such as most elements' outer s, or in no orbital, as between the atoms. Most metals' empty p shells aren't projected on, so their neighbours' counts and shares take in part of that weight.", "The empty d shell of Cs isn't projected on, so the other atoms' shares take in part of that weight.", "These states are calculated without spin–orbit coupling, which would split Cs 5p.", "The remaining notes are on the crystal's structure and ground state.", "In our tests on oxides, the gap in r²SCAN with a U missed measured ones by 0.5 eV on average, and was about as often too wide as too narrow.", "r²SCAN+U can choose the wrong magnetic order, or give one to a crystal that really has none."], "caution": "Some of these results are doubtful; see the notes after them.", "structure": {"cell": {"a": 7.564, "b": 9.461, "c": 10.293, "beta": 112.04}, "sites": [["Cs", "2a", -0.0011, 0.1964, -0.0003], ["V", "2a", 0.076, 0.3685, 0.6095], ["V", "2a", 0.6233, 0.1435, 0.2142], ["P", "2a", 0.3867, 0.1382, 0.6183], ["P", "2a", 0.4313, 0.2935, 0.8743], ["P", "2a", 0.4854, 0.4605, 0.2382], ["P", "2a", 0.7219, 0.127, 0.5488], ["P", "2a", 0.8752, 0.4188, 0.2718], ["O", "2a", 0.1907, 0.199, 0.5516], ["O", "2a", 0.2177, 0.2994, 0.8121], ["O", "2a", 0.315, 0.4785, 0.6241], ["O", "2a", 0.3901, 0.0188, 0.1431], ["O", "2a", 0.4837, 0.3071, 0.2705], ["O", "2a", 0.504, 0.2123, 0.7669], ["O", "2a", 0.5071, 0.1803, 0.5294], ["O", "2a", 0.5194, 0.4479, 0.8783], ["O", "2a", 0.5232, 0.2291, 0.0145], ["O", "2a", 0.668, 0.4962, 0.2038], ["O", "2a", 0.7024, 0.0699, 0.4053], ["O", "2a", 0.7711, 0.0117, 0.6585], ["O", "2a", 0.8449, 0.2603, 0.251], ["O", "2a", 0.8481, 0.2547, 0.596], ["O", "2a", 0.9534, 0.4604, 0.424], ["O", "2a", 0.986, 0.4708, 0.1873]], "relaxed_in": "r²SCAN+U (U = 1 eV on V)", "starting_structure": "a calculated one from the Materials Project"}, "values": {"filled_shells": {"Cs 5p": {"electrons_per_atom": 6.0, "centre_eV": -7.26, "lower_mark_eV": -7.6, "upper_mark_eV": -6.4}, "V 3d": {"electrons_per_atom": 3.0, "centre_eV": -2.27, "lower_mark_eV": -7.1, "upper_mark_eV": -0.1}, "P 3p": {"electrons_per_atom": 1.1, "centre_eV": -7.15, "lower_mark_eV": -10.8, "upper_mark_eV": -3.8}, "O 2p": {"electrons_per_atom": 4.9, "centre_eV": -4.7, "lower_mark_eV": -8.3, "upper_mark_eV": -2.5}}, "shares_within_0.3_eV_of_the_valence_band_top_percent": {"V 3d": 76, "O 2p": 21, "P 3p": 1, "the rest": 2}, "shares_within_0.3_eV_of_the_conduction_band_bottom_percent": {"V 3d": 86, "O 2p": 11, "P 3p": 2, "the rest": 2}, "shares_of_the_highest_filled_state_percent": {"V 3d": 70, "O 2p": 27, "P 3p": 1, "the rest": 2}, "shares_of_the_lowest_empty_state_percent": {"V 3d": 87, "O 2p": 8, "P 3p": 2, "the rest": 2}, "other_spins_edge_below_the_valence_band_top_eV": 1.76, "other_spins_edge_above_the_conduction_band_bottom_eV": 1.26, "top_and_bottom_have_opposite_spins": false}, "ground_state": {"method": "r²SCAN+U", "program": "our DFT code", "energy_above_hull_meV_per_atom": 0, "magnetic_order": "ferromagnetic", "kind_of_order_is_decided_in_this_method": false}, "notes_on_the_results": {"notes": ["What a shell has below the lowest energy that is counted, as in the 2s bands of N, O and F, is left out, so its count can be short. That limit may run through a band here, so the marks and centres of P 3p may depend on it.", "The highest energy at which Cs 5p holds most of the states is −7.21 eV, with no empty range between that and the next filled states.", "The remaining notes are on the crystal's structure and ground state.", "The magnetic order is undecided, since the lowest states are too close to rank with confidence.", "The gap depends on the order: in r²SCAN+U and on the same k-points, another state, with opposed spins and no net moment, has a gap that is 0.09 eV wider.", "The electrons with a U may settle in several states, and this is the lowest that a search found in this cell."]}, "run_times": {"this_property": ["Our DFT code, r²SCAN+U single point with density of states (48 atoms, 36 k-points, 288-point k-mesh for the density of states, spin-polarised): 11 min on 16 vCPUs (AMD EPYC)."]}}